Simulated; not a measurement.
{"formula": "CuC6O6S2F4·6H2O", "space_group": "P-1", "property": "refractive index and optical absorption", "method": {"name": "r²SCAN+rVV10 by independent particles, moved to HSE06's gap, without excitons, local fields, phonons or spin–orbit coupling", "program": "dft", "known_error": "We have no test on magnets, and in our tests on 54 other crystals with direct gaps over 1.2 eV, it missed the refractive index measured below the gap by 3% on average."}, "notes": ["The onsets share the error of HSE06's gap. In our tests on nine magnetic oxides of copper, HSE06's gap was always wider than the measured one, by 1.4 eV on average.", "Coordinates of k are in the reciprocal axes of the conventional cell.", "The remaining notes are on the crystal's structure and ground state.", "r²SCAN binds monovalent Cu in oxides too weakly against divalent Cu and the metal, by about 0.1 eV for each Cu atom in our test against measurement. So it makes Cu₂O unstable against CuO and Cu, though the real one is stable.", "Without a U, the gap in r²SCAN+rVV10 of a compound with moments on an open d shell can be several times too narrow.", "r²SCAN+rVV10 can choose the wrong magnetic order, or give one to a crystal that really has none."], "caution": "Some of these results are doubtful; see the notes after them.", "values": {"refractive_index_at_long_wavelengths": 1.57, "electronic_permittivity": 2.46, "refractive_index_at_589_nm": 1.58, "refractive_index_at_589_nm_by_polarisation": {"at 46° from a": 1.47, "at 50° from c": 1.64, "at 37° from b": 1.64}, "birefringence_at_long_wavelengths": 0.168, "birefringence_at_589_nm": 0.18, "abbe_number": 54, "onset_of_direct_absorption_at_1_per_μm_eV": 5.7, "onset_above_band_gap_eV": 1.54, "onset_of_direct_absorption_at_10_per_μm_eV": 6.35, "direct_absorption_at_589_nm_per_μm": 0, "efficiency_of_an_ideal_solar_cell_0.5_μm_thick_by_direct_absorption_percent": 0.0}, "structure": {"cell": {"a": 4.983, "b": 7.439, "c": 10.542, "alpha": 88.27, "beta": 76.03, "gamma": 73.04}, "sites": [["Cu", "1a", 0, 0, 0], ["H", "2i", 0.0906, 0.2877, 0.0879], ["H", "2i", 0.1037, 0.681, 0.1028], ["H", "2i", 0.3088, 0.7818, 0.143], ["H", "2i", 0.3492, 0.1163, 0.1094], ["H", "2i", 0.4152, 0.031, 0.7517], ["H", "2i", 0.4109, 0.8174, 0.7621], ["C", "2i", 0.0392, 0.6509, 0.557], ["C", "2i", 0.1095, 0.3215, 0.5407], ["C", "2i", 0.1542, 0.472, 0.5989], ["O", "2i", 0.0858, 0.4818, 0.849], ["O", "2i", 0.2138, 0.7713, 0.0738], ["O", "2i", 0.2018, 0.1583, 0.057], ["O", "2i", 0.3966, 0.9305, 0.8112], ["O", "2i", 0.4835, 0.5831, 0.7162], ["O", "2i", 0.5142, 0.2524, 0.7198], ["S", "2i", 0.3258, 0.4455, 0.7313], ["F", "2i", 0.061, 0.8032, 0.6121], ["F", "2i", 0.2067, 0.1456, 0.5759]], "relaxed_in": "r²SCAN+rVV10", "starting_structure": "a measured one from the Crystallography Open Database"}, "ground_state": {"method": "r²SCAN+rVV10", "program": "dft", "energy_above_hull_meV_per_atom": 205, "magnetic_order": "ferromagnetic", "kind_of_order_is_decided_in_this_method": false}, "notes_on_the_results": {"notes": ["Every transition is moved up by 2.51 eV, which makes the least direct gap 4.19 eV, as in HSE06. The band gap in HSE06 is 4.16 eV, and without a phonon or the flip of a spin nothing is absorbed between the two.", "The transition across r²SCAN+rVV10's least direct gap, at the zone-boundary point k = (0.5, 0.5, 0.5), is forbidden or nearly so: its Kane energy 2|p|²/m is under 0.01 eV. The first transition at that point whose mean Kane energy is 1 eV or more lies 2.19 eV higher.", "Direct absorption that is under 1 per μm, but can still matter in a thick piece, begins at the least direct gap of 4.19 eV.", "Some polarisation reaches 1 per μm at 4.20 eV, but from 4.23 to 5.65 eV none does, and only at 7.13 eV do they all. The first polarisation lies at 9° from a and the last at 47° from a, 54° apart. In between, the strongest absorption falls back to 0.00 per μm, at 4.39 eV.", "Up to 11 eV, the mean ε₂, smoothed by 0.1 eV, has 5 peaks, of which the lowest in energy and the most prominent are 2.5 at 6.5 eV, 2.8 at 7.1 eV, 2.2 at 7.7 eV and 2.0 at 8.3 eV.", "The shift exceeds the gap that it corrects, so the strength of the absorption near the edge is uncertain. Where that absorption is strong, the index is uncertain too, even at long wavelengths. In a magnet one shift for all transitions is crude, and those within an ion's own shell, which colour many such crystals, are missing. Local fields, which are strong in a molecule or a molecular ion, would lower the index most along its bonds, and can halve the birefringence, though they hardly changed a carbonate's.", "A weaker band lies below the main absorption, and the onset at 1 per μm may be either's.", "The remaining notes are on the crystal's structure and ground state.", "Its volume ends 7% smaller than in the measured structure from which it began. The calculation leaves out thermal and zero-point expansion.", "The magnetic order is undecided, since the lowest states are too close to rank with confidence."]}, "run_times": {"this_property": ["HSE06 single point with band energies (37 atoms, 30 k-points, bands at 6 k-points, spin-polarised): 66 s on 16 vCPUs (AMD EPYC).", "r²SCAN+rVV10 single point with independent-particle optics (37 atoms, 112 k-points, 56-point k-mesh for the optics, 173 bands, k·p interpolation between the k-points, spin-polarised): 65 s on 16 vCPUs (AMD EPYC).", "r²SCAN+rVV10 single point with independent-particle optics (37 atoms, 112 k-points, 1 k-point for the optics, 48 empty bands, spin-polarised): 1.9 min on 16 vCPUs (AMD EPYC).", "Together these used 66 vCPU-minutes."]}}